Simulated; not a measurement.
{"material": "P6₃/mmc Ti₂GaN(0001) on Fm-3m ErAs(100)", "family": "joints between two conductors", "design": {"substrate": "ErAs", "film": "Ti2GaN", "fit": 1}, "method": "One abrupt interface between two stoichiometric slabs in vacuum, at 0 K, with the film strained to the substrate. Indices are on the axes of each space group's standard setting. Each crystal was relaxed beforehand in r²SCAN+rVV10 in VASP. The learned potential PET-MAD ranked its faces and endings, and with D3 chose the arrangement, and but for magnetic metals and some other magnets set the film's thinning and inner displacements and each slab's far face, which DFT holds as they are. r²SCAN+rVV10 in our DFT code (PAW, 480 eV, dipole correction) relaxed up to 6 Å on each side of the interface, and the same atoms of each slab alone, for up to three pairs of endings. The values are those of the pair with the highest work of separation less the cost of its two cuts, which is the potential's less what the bare slabs gain in DFT.", "check_against_measurements": {"summary": "The works were compared with published values for 30 pairs. The 6 pairs of solid elements, whose values rest on estimated surface energies, were 0.27 J/m² off (root mean square), but the 24 of a metal on a carbide, nitride or boride, mostly measured as liquid drops and then raised by 28% (the median by which the solid metals' calculated surface energies exceed their liquids' measured surface tensions), were 1.3 J/m² too high on average, and their differences hardly beat predicting none (1.15 against 1.26 J/m²). The work functions of 41 faces, nearly all of elements, were 0.31 eV off, and 0.11 eV too low on average. Works between other compounds, and the distance, are unchecked. About a fifth of the library was added after this comparison: most of its magnets, ordered alloys and semimetals, every crystal of over 24 atoms, and those with Pr, Nd or a noble gas.", "properties": {"work of separation": {"bar": "missed, with an error in a change of 1.18 J/m², against a bar of 0.45 and 1.44 for predicting no change", "least_change_taken_as_resolved": "1.45 J/m²"}, "contact potential": {"bar": "missed, with an error in a change of 0.41 eV, against a bar of 0.30 and 0.82 for predicting no change", "least_change_taken_as_resolved": "0.45 eV"}}}, "known_limit": "Where our DFT code holds a lanthanide's 4f shell in the core, it uses pslibrary's PAW files with an added f projector. That projector was set by agreement with VASP, so a repeat in VASP isn't wholly independent.", "warnings": ["The 4f electrons of Er are held in the core, as for a trivalent atom, by pslibrary's PAW files with an added f projector that was set by agreement with VASP.", "Nothing tests how far the two crystals would react in time, or whether this interface could be grown. Other faces, endings or oxygen contents can give very different values."], "caution": "Some of these results are doubtful; see the notes after them.", "substrate": {"formula": "ErAs", "space_group": "Fm-3m", "lattice_lengths_A": [5.739, 5.739, 5.739], "face": "(100)", "cells_in_the_ending": 1, "outer_planes_before_relaxing": "ErAs, ErAs at 2.9 Å", "on_the_relaxed_bare_face": "each element's outermost atom lies at a depth of 0.0 Å for As and 0.2 Å for Er", "bare_work_function_eV": 4.09}, "film": {"formula": "Ti2GaN", "space_group": "P6_3/mmc", "lattice_lengths_A": [2.993, 2.993, 13.243], "face": "(0001)", "cells_in_the_ending": 1, "outer_planes_before_relaxing": "Ti, N at 1.2 Å, Ti at 2.3 Å", "on_the_relaxed_bare_face": "each element's outermost atom lies at a depth of 0.0 Å for Ti, 1.1 Å for N and 4.4 Å for Ga", "note": "The lattice lengths are the unstrained crystal's, and the bare levels the strained film's.", "bare_work_function_eV": 4.86}, "fit": "15 cells of Ti₂GaN(0001) on 7 of ErAs(100), with [1-210] along [01-3], in 115.3 Å² and 190 atoms; the film is strained by +1.5% and −2.4% in the plane and +0.4% along its normal", "values": {"work_of_separation_J_per_m2": 2.61, "shortest_distance_across_A": 2.57, "contact_potential_eV": 0.77}, "standard_errors": {}, "definitions": {"work_of_separation_J_per_m2": "The energy to part the interface into two relaxed slabs, with the film still strained.", "shortest_distance_across_A": "The shortest distance between an atom of the substrate and one of the film.", "contact_potential_eV": "The film's work function less the substrate's, on the bare faces that join."}, "search": ["the learned potential PET-MAD, with D3's dispersion, relaxed 32 placings of 2 pairs of endings, and has a work of separation of 2.95 J/m² for this one", "ErAs ends, before relaxing and in one cell of its face, in ErAs, ErAs at 2.9 Å", "Ti₂GaN ends, before relaxing and in one cell of its face, in Ti, N at 1.2 Å, Ti at 2.3 Å", "the potential has no spin, and was given Y in place of Er"], "other_endings": [], "bonding": "shortest distance across 2.57 Å (Ti–As, the film's atom first); contacts within 1.17 times their covalent radii and 0.7 Å of both atoms' shortest: Ti–As 16.5 per nm² at 2.57–3.17 Å, Ti–Er 10.4 per nm² at 2.98–3.59 Å", "structure": {"cell_A": [[4.058, 8.116, 0.0], [-12.173, 4.058, 0.0], [0.0, 0.0, 38.4]], "symbols": "Er As Er As Er As Er As Er As Er As Er As Er As Er As Er As Er As Er As Er As Er As Er As Er As Er As Er As Er As Er As Er As Er As Er As Er As Er As Er As Er As Er As Er As Er As Er As Er As Er As Er As Er As Ga Ti N Ti Ga Ti N Ti Ga Ti N Ti Ga Ti N Ti Ga Ti N Ti Ga Ti N Ti Ga Ti N Ti Ga Ti N Ti Ga Ti N Ti Ga Ti N Ti Ga Ti N Ti Ga Ti N Ti Ga Ti N Ti Ga Ti N Ti Ga Ti N Ti Ga Ti N Ti Ga Ti N Ti Ga Ti N Ti Ga Ti N Ti Ga Ti N Ti Ga Ti N Ti Ga Ti N Ti Ga Ti N Ti Ga Ti N Ti Ga Ti N Ti Ga Ti N Ti Ga Ti N Ti Ga Ti N Ti Ga Ti N Ti Ga Ti N Ti", "substrate_atoms": 70, "positions_from_the_learned_potential_A": [[-8.12, 4.06, 6.67], [-6.09, 6.09, 6.52], [-6.09, 6.09, 9.47], [-8.12, 4.06, 9.51], [-8.12, 4.06, 12.4], [-6.09, 6.09, 12.4], [-6.1, 6.06, 15.28], [-8.11, 4.03, 15.3], [-8.12, 3.87, 18.09], [-6.25, 6.08, 18.62], [-8.12, 8.12, 6.67], [-6.09, 10.15, 6.52], [-6.09, 10.15, 9.47], [-8.12, 8.12, 9.51], [-8.12, 8.12, 12.4], [-6.09, 10.14, 12.4], [-6.1, 10.14, 15.3], [-8.11, 8.12, 15.24], [-8.11, 8.15, 17.98], [-6.2, 10.1, 18.58], [-4.06, 4.06, 6.67], [-2.03, 6.09, 6.52], [-2.03, 6.09, 9.47], [-4.06, 4.06, 9.51], [-4.06, 4.06, 12.4], [-2.03, 6.09, 12.4], [-2.03, 6.08, 15.3], [-4.09, 4.03, 15.29], [-4.14, 4.1, 18.1], [-2.02, 6.08, 18.09], [-4.06, 8.12, 6.67], [-6.09, 2.03, 6.52], [-6.09, 2.03, 9.47], [-4.06, 8.12, 9.51], [-4.06, 8.12, 12.4], [-6.09, 2.03, 12.4], [-2.04, 10.1, 15.28], [-4.09, 8.1, 15.27], [-4.16, 7.96, 18.06], [-2.07, 9.85, 18.73], [-0.0, 0.0, 6.67], [-10.15, 6.09, 6.52], [-10.15, 6.09, 9.47], [-0.0, 0.0, 9.51], [0.0, 0.0, 12.4], [-10.14, 6.09, 12.4], [-10.12, 6.09, 15.29], [0.01, 0.03, 15.3], [0.05, 0.18, 18.09], [-9.98, 6.15, 18.65], [-0.0, 4.06, 6.67], [2.03, 6.09, 6.52], [2.03, 6.09, 9.47], [-0.0, 4.06, 9.51], [0.0, 4.06, 12.4], [2.03, 6.09, 12.4], [2.05, 6.11, 15.29], [0.04, 4.07, 15.28], [0.11, 4.19, 18.08], [2.2, 6.13, 18.57], [-0.0, 8.12, 6.67], [-2.03, 2.03, 6.52], [-2.03, 2.03, 9.47], [-0.0, 8.12, 9.51], [0.0, 8.12, 12.4], [-2.03, 2.03, 12.4], [-2.02, 2.07, 15.31], [0.03, 8.14, 15.29], [0.08, 8.06, 18.09], [-2.01, 2.25, 18.65], [-1.92, 4.36, 31.88], [-0.38, 3.65, 29.72], [-0.47, 5.36, 28.56], [-1.91, 4.37, 27.4], [-0.36, 3.65, 25.26], [-1.91, 4.37, 23.14], [-0.49, 5.34, 21.97], [-0.44, 3.6, 20.93], [-4.9, 4.09, 31.88], [-3.36, 3.38, 29.72], [-3.44, 5.09, 28.56], [-4.88, 4.1, 27.4], [-3.34, 3.38, 25.26], [-4.89, 4.13, 23.13], [-3.42, 5.09, 21.98], [-3.33, 3.36, 20.9], [-9.5, 6.26, 31.88], [-7.96, 5.54, 29.72], [-8.04, 7.26, 28.56], [-9.48, 6.27, 27.4], [-7.93, 5.55, 25.26], [-9.48, 6.28, 23.1], [-8.05, 7.28, 21.91], [-7.99, 5.61, 20.71], [-0.3, 1.93, 31.88], [-10.93, 5.27, 29.72], [1.16, 2.93, 28.56], [-0.28, 1.94, 27.4], [-10.91, 5.28, 25.26], [-0.29, 1.91, 23.15], [1.14, 2.92, 21.96], [-10.96, 5.24, 20.87], [-3.27, 1.66, 31.88], [-1.73, 0.94, 29.72], [-1.82, 2.66, 28.56], [-3.26, 1.67, 27.4], [-1.71, 0.95, 25.26], [-3.26, 1.65, 23.15], [-1.83, 2.61, 22.03], [-1.74, 0.89, 20.85], [-2.19, 9.5, 31.88], [-0.65, 8.79, 29.72], [-4.8, 2.39, 28.56], [-2.18, 9.51, 27.4], [-0.63, 8.79, 25.26], [-2.17, 9.54, 23.14], [-4.79, 2.42, 21.99], [-0.67, 8.8, 20.91], [-7.87, 3.82, 31.88], [-6.33, 3.11, 29.72], [-6.42, 4.82, 28.56], [-7.86, 3.83, 27.4], [-6.31, 3.11, 25.26], [-7.85, 3.87, 23.11], [-6.42, 4.88, 21.94], [-6.32, 3.19, 20.84], [-6.79, 11.67, 31.88], [-5.25, 10.95, 29.72], [-9.39, 4.55, 28.56], [-6.77, 11.68, 27.4], [-5.23, 10.96, 25.26], [-6.78, 11.66, 23.12], [-9.39, 4.57, 21.96], [-5.25, 10.98, 20.85], [2.41, 7.34, 31.88], [-8.23, 10.68, 29.72], [-0.2, 0.23, 28.56], [2.42, 7.35, 27.4], [-8.21, 10.69, 25.26], [2.42, 7.32, 23.12], [-0.21, 0.18, 22.01], [-8.22, 10.64, 20.72], [-0.57, 7.07, 31.88], [0.97, 6.35, 29.72], [0.89, 8.07, 28.56], [-0.55, 7.08, 27.4], [0.99, 6.36, 25.26], [-0.57, 7.05, 23.12], [0.87, 8.05, 22.01], [0.91, 6.33, 20.83], [-3.54, 6.8, 31.88], [-2.0, 6.08, 29.72], [-2.09, 7.8, 28.56], [-3.53, 6.81, 27.4], [-1.98, 6.09, 25.26], [-3.51, 6.81, 23.11], [-2.08, 7.79, 21.95], [-2.0, 6.07, 20.65], [-5.17, 9.23, 31.88], [-3.63, 8.52, 29.72], [-3.71, 10.23, 28.56], [-5.15, 9.24, 27.4], [-3.61, 8.52, 25.26], [-5.15, 9.25, 23.12], [-3.7, 10.28, 21.98], [-3.57, 8.58, 20.91], [-8.14, 8.96, 31.88], [-6.6, 8.25, 29.72], [-6.69, 9.96, 28.56], [-8.13, 8.97, 27.4], [-6.58, 8.25, 25.26], [-8.12, 8.97, 23.07], [-6.69, 9.95, 21.94], [-6.54, 8.26, 20.72], [1.05, 4.64, 31.88], [-9.58, 7.98, 29.72], [2.51, 5.64, 28.56], [1.07, 4.64, 27.4], [-9.56, 7.98, 25.26], [1.08, 4.63, 23.11], [2.5, 5.63, 21.93], [-9.64, 7.99, 20.73], [-6.52, 6.53, 31.88], [-4.98, 5.81, 29.72], [-5.07, 7.53, 28.56], [-6.5, 6.54, 27.4], [-4.96, 5.82, 25.26], [-6.5, 6.57, 23.09], [-5.04, 7.55, 21.97], [-4.92, 5.83, 20.83]], "relaxed_positions_A": [[-8.12, 4.06, 6.67], [-6.09, 6.09, 6.52], [-6.09, 6.09, 9.47], [-8.12, 4.06, 9.51], [-8.12, 4.06, 12.4], [-6.09, 6.09, 12.4], [-6.1, 6.06, 15.21], [-8.11, 4.03, 15.27], [-8.1, 3.87, 18.02], [-6.26, 6.08, 18.52], [-8.12, 8.12, 6.67], [-6.09, 10.15, 6.52], [-6.09, 10.15, 9.47], [-8.12, 8.12, 9.51], [-8.12, 8.12, 12.4], [-6.09, 10.14, 12.4], [-6.09, 10.14, 15.26], [-8.11, 8.12, 15.22], [-8.11, 8.15, 17.93], [-6.19, 10.11, 18.46], [-4.06, 4.06, 6.67], [-2.03, 6.09, 6.52], [-2.03, 6.09, 9.47], [-4.06, 4.06, 9.51], [-4.06, 4.06, 12.4], [-2.03, 6.09, 12.4], [-2.02, 6.08, 15.26], [-4.09, 4.04, 15.27], [-4.12, 4.12, 18.04], [-2.02, 6.08, 18.02], [-4.06, 8.12, 6.67], [-6.09, 2.03, 6.52], [-6.09, 2.03, 9.47], [-4.06, 8.12, 9.51], [-4.06, 8.12, 12.4], [-6.09, 2.03, 12.4], [-2.03, 10.11, 15.22], [-4.08, 8.1, 15.25], [-4.16, 7.94, 18.0], [-2.08, 9.87, 18.64], [-0.0, 0.0, 6.67], [-10.15, 6.09, 6.52], [-10.15, 6.09, 9.47], [-0.0, 0.0, 9.51], [0.0, 0.0, 12.4], [-10.14, 6.09, 12.4], [-10.13, 6.09, 15.22], [0.01, 0.03, 15.27], [0.03, 0.19, 18.03], [-9.97, 6.12, 18.57], [-0.0, 4.06, 6.67], [2.03, 6.09, 6.52], [2.03, 6.09, 9.47], [-0.0, 4.06, 9.51], [0.0, 4.06, 12.4], [2.03, 6.09, 12.4], [2.05, 6.12, 15.24], [0.04, 4.07, 15.25], [0.11, 4.21, 18.01], [2.19, 6.14, 18.44], [-0.0, 8.12, 6.67], [-2.03, 2.03, 6.52], [-2.03, 2.03, 9.47], [-0.0, 8.12, 9.51], [0.0, 8.12, 12.4], [-2.03, 2.03, 12.4], [-2.02, 2.06, 15.26], [0.03, 8.13, 15.26], [0.07, 8.05, 18.03], [-2.0, 2.24, 18.55], [-1.92, 4.37, 31.84], [-0.38, 3.65, 29.68], [-0.47, 5.37, 28.53], [-1.91, 4.38, 27.36], [-0.36, 3.66, 25.23], [-1.92, 4.38, 23.08], [-0.5, 5.35, 21.92], [-0.46, 3.6, 20.87], [-4.9, 4.1, 31.84], [-3.36, 3.38, 29.68], [-3.44, 5.1, 28.53], [-4.88, 4.11, 27.36], [-3.34, 3.39, 25.23], [-4.9, 4.13, 23.09], [-3.43, 5.1, 21.92], [-3.34, 3.36, 20.85], [-9.5, 6.26, 31.84], [-7.96, 5.55, 29.68], [-8.04, 7.26, 28.53], [-9.48, 6.27, 27.36], [-7.94, 5.55, 25.23], [-9.48, 6.27, 23.05], [-8.05, 7.28, 21.86], [-7.99, 5.61, 20.65], [-0.3, 1.94, 31.84], [-10.93, 5.28, 29.68], [1.16, 2.94, 28.53], [-0.28, 1.94, 27.36], [-10.91, 5.28, 25.23], [-0.29, 1.91, 23.1], [1.13, 2.92, 21.92], [-10.96, 5.26, 20.8], [-3.27, 1.66, 31.84], [-1.74, 0.95, 29.68], [-1.82, 2.66, 28.53], [-3.26, 1.67, 27.36], [-1.71, 0.95, 25.23], [-3.28, 1.66, 23.11], [-1.85, 2.6, 21.99], [-1.76, 0.9, 20.8], [-2.19, 9.51, 31.84], [-0.65, 8.79, 29.68], [-4.8, 2.39, 28.53], [-2.18, 9.52, 27.36], [-0.63, 8.8, 25.23], [-2.18, 9.55, 23.11], [-4.8, 2.42, 21.95], [-0.68, 8.81, 20.85], [-7.87, 3.83, 31.84], [-6.33, 3.11, 29.68], [-6.42, 4.83, 28.53], [-7.86, 3.84, 27.36], [-6.31, 3.12, 25.23], [-7.86, 3.88, 23.05], [-6.42, 4.88, 21.88], [-6.32, 3.18, 20.78], [-6.79, 11.67, 31.84], [-5.25, 10.96, 29.68], [-9.4, 4.56, 28.53], [-6.78, 11.68, 27.36], [-5.23, 10.96, 25.23], [-6.78, 11.66, 23.06], [-9.4, 4.57, 21.89], [-5.25, 10.97, 20.77], [2.41, 7.35, 31.84], [-8.23, 10.69, 29.68], [-0.2, 0.23, 28.53], [2.42, 7.35, 27.36], [-8.21, 10.69, 25.23], [2.41, 7.31, 23.06], [-0.22, 0.18, 21.94], [-8.21, 10.64, 20.65], [-0.57, 7.08, 31.84], [0.97, 6.36, 29.68], [0.88, 8.08, 28.53], [-0.55, 7.08, 27.36], [0.99, 6.36, 25.23], [-0.58, 7.06, 23.06], [0.87, 8.04, 21.95], [0.91, 6.33, 20.75], [-3.54, 6.8, 31.84], [-2.01, 6.09, 29.68], [-2.09, 7.8, 28.53], [-3.53, 6.81, 27.36], [-1.98, 6.09, 25.23], [-3.52, 6.81, 23.05], [-2.09, 7.79, 21.92], [-2.01, 6.08, 20.59], [-5.17, 9.24, 31.84], [-3.63, 8.52, 29.68], [-3.71, 10.24, 28.53], [-5.15, 9.25, 27.36], [-3.61, 8.53, 25.23], [-5.16, 9.25, 23.07], [-3.71, 10.29, 21.93], [-3.58, 8.58, 20.85], [-8.14, 8.97, 31.84], [-6.6, 8.25, 29.68], [-6.69, 9.97, 28.53], [-8.13, 8.98, 27.36], [-6.58, 8.26, 25.23], [-8.14, 8.97, 23.0], [-6.7, 9.95, 21.88], [-6.55, 8.25, 20.67], [1.05, 4.64, 31.84], [-9.58, 7.98, 29.68], [2.51, 5.64, 28.53], [1.07, 4.65, 27.36], [-9.56, 7.99, 25.23], [1.07, 4.63, 23.06], [2.49, 5.62, 21.86], [-9.65, 7.98, 20.67], [-6.52, 6.53, 31.84], [-4.98, 5.82, 29.68], [-5.07, 7.53, 28.53], [-6.5, 6.54, 27.36], [-4.96, 5.82, 25.23], [-6.51, 6.56, 23.03], [-5.05, 7.55, 21.92], [-4.93, 5.84, 20.76]], "largest_force_eV_per_A": 0.02}, "notes_on_the_results": {"warnings": ["ErAs has few states at its Fermi level, which its faces, strain or doping can therefore move, and it's calculated without spin–orbit coupling."]}, "run_times": ["structure search with the learned potential PET-MAD and D3 (190 atoms): 178 s on 16 vCPUs (AMD EPYC).", "r²SCAN+rVV10 relaxation of a slab in our DFT code, 3 runs (70 to 190 atoms): 85 to 446 s each on 16 vCPUs (AMD EPYC).", "r²SCAN+rVV10 single point of a slab in our DFT code, 2 runs (120 to 190 atoms): 261 to 806 s each on 60 vCPUs (Intel Xeon).", "r²SCAN+rVV10 single point of a slab in our DFT code (70 atoms): 166 s on 16 vCPUs (AMD EPYC)."]}